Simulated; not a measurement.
{"formula": "Cs3ZnCl5", "space_group": "I4/mcm", "property": "effective masses", "method": {"name": "r²SCAN+rVV10 without spin–orbit coupling or phonons, as the bare bands' conductivity masses, averaged over each edge's carriers at 300 K", "program": "The DFT code and BoltzTraP2 26.3.1", "known_error": "We have no test on bands as narrow as its holes', whose masses depend strongly on the functional, and whose real carriers often hop as small polarons, while in our tests the electrons' masses of 12 semiconductors were 8% off HSE06's."}, "notes": ["A carrier's mass is the harmonic mean over directions.", "The distance to the next band is the least at one k-point, among the states within 0.1 eV of the edge.", "Spin–orbit coupling splits a degenerate valence top, and can make the holes' density-of-states mass lighter.", "The remaining notes are on the crystal's structure and ground state.", "The gap of a halide in r²SCAN+rVV10 is typically 25 to 35% too narrow, by our tests."], "values": {"electron_mass_mₑ": 0.46, "electron_masses_by_direction_mₑ": {"in the ab plane": 0.48, "along c": 0.43}, "electron_density_of_states_mass_mₑ": 0.45, "effective_density_of_conduction_states_at_300_K_per_cm3": 7.5e+18, "conduction_bottom_at": "Γ", "distance_to_the_next_conduction_band_eV": 1.03, "hole_mass_mₑ": 3.8, "hole_masses_by_direction_mₑ": {"in the ab plane": 2.7, "along c": 21}, "hole_density_of_states_mass_mₑ": 13, "effective_density_of_valence_states_at_300_K_per_cm3": 1.1e+21, "valence_top_at": "Γ", "distance_to_the_next_valence_band_eV": 0.0}, "structure": {"cell": {"a": 9.095, "c": 14.392}, "sites": [["Cs", "4a", 0, 0, 0.25], ["Cs", "8h", 0.161, 0.661, 0], ["Zn", "4b", 0, 0.5, 0.25], ["Cl", "4c", 0, 0, 0], ["Cl", "16l", 0.1423, 0.6423, 0.342]], "relaxed_in": "r²SCAN+rVV10", "starting_structure": "a measured one from the Crystallography Open Database"}, "ground_state": {"method": "r²SCAN+rVV10", "program": "dft", "energy_above_hull_meV_per_atom": 0, "magnetic_order": "none"}, "notes_on_the_results": {"notes": ["Two bands meet at the valence top."]}, "run_times": {"this_property": ["r²SCAN+rVV10 single point with band energies, 5 runs (18 atoms, 16 k-points): from 6 s (bands at 18 k-points) to 52 s (bands at 320 k-points) on 16 vCPUs (AMD EPYC), summing to 2.3 min.", "BoltzTraP2, band interpolation and Boltzmann transport (18 atoms, 7 bands, 367 irreducible k-points): 4 s on 4 vCPUs (AMD EPYC).", "Together these used 37 vCPU-minutes."]}}